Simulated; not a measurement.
{"formula": "AsSF", "space_group": "P2_1/m", "property": "point defect", "of": {"defect": "S on F's site"}, "method": {"name": "r²SCAN+rVV10 supercell at one k-point, searched from several starting structures in PBEsol, relaxed in VASP, given its energies by single points in our DFT code, corrected for its size, and set against HSE06's band edges", "program": "VASP 6.6.1 for the supercells' structures, with our DFT code for their energies, our DFT code for the band edges and the permittivity, and pydefect 0.10.1 for the correction", "known_error": "This sort of defect wasn't checked systematically, but donors' levels deeper than 0.1 eV were 0.4 eV from measured ones on average, and anion vacancies' 0.6 eV, and localised holes were up to 0.8 eV too deep; formation energies were 0.5 eV off for Schottky and Frenkel pairs, nearly all in halides, and a like calculation of neutral oxygen vacancies was 0.8 eV off. All those tests but the oxygen vacancies' had VASP's energies for the supercells, and not our DFT code's. The cells weren't relaxed again in our DFT code, which would usually change the energies only slightly."}, "notes": ["Charges from +1 to −1 were calculated, in a supercell of 48 atoms whose images lie 10.4 Å apart. There, at one mean-value k-point, away from Γ, VASP relaxed ten defect structures with PBEsol, and then, with r²SCAN+rVV10, the best at each charge that the defect held. A relaxation stops, often at its first step in the second functional, once it is predicted to gain under 4 meV more in the first or 8 meV in the second, and that gain is counted. One that runs out of steps may have up to 50 meV left. The size correction (after Kumagai and Oba) uses a static permittivity of 3.9 to 9.7 by axis.", "The remaining notes are on the crystal's structure and ground state.", "The gap in r²SCAN+rVV10 is typically 20 to 30% too narrow, by our tests."], "caution": "Some of these results are doubtful; see the notes after them.", "structure": {"cell": {"a": 4.668, "b": 3.266, "c": 8.117, "beta": 92.7}, "sites": [["As", "2e", 0.2366, 0.25, 0.1702], ["S", "2e", 0.764, 0.25, 0.6393], ["F", "2e", 0.6166, 0.25, 0.1407]], "relaxed_in": "r²SCAN+rVV10", "starting_structure": "a calculated one from the Alexandria database"}, "values": {"host_band_gap_eV": 3.45, "stable_charges": [1, 0, -1], "transition_levels": [{"charges": "+1/0", "above_valence_band_eV": null, "below_conduction_band_eV": null}, {"charges": "0/-1", "above_valence_band_eV": 1.39, "below_conduction_band_eV": 2.06, "kind": "hole localised at the defect"}], "formation_energy_with_fermi_level_at_valence_band_top_eV": {"+1": null, "0": 0.85, "-1": 2.24}, "formation_energy_with_fermi_level_in_mid_gap_eV": 0.51, "growth_for_these_energies": {"favours_the_defect": "most", "chemical_potentials_from_elements_at_0_K_eV": {"S": 0.0, "F": -2.92}, "in_equilibrium_with": ["the phases into which the crystal would decompose, in its place", "elemental S", "solid AsF₃ from the Materials Project", "solid As₂S₃ from the Materials Project"]}, "opposite_growth": {"chemical_potentials_from_elements_at_0_K_eV": {"S": -0.21, "F": -3.02}, "in_equilibrium_with": ["the phases into which the crystal would decompose, in its place", "solid AsF₃ from the Materials Project", "solid As₂S₃ from the Materials Project", "solid As₄S₄ from the Materials Project"], "adds_to_formation_energy_eV": 0.1}, "unpaired_electrons": {"+1": null, "0": 1, "-1": 0}}, "ground_state": {"method": "r²SCAN+rVV10", "program": "our DFT code", "energy_above_hull_meV_per_atom": 54, "magnetic_order": "none"}, "notes_on_the_results": {"notes": ["Aligned by the mean electrostatic potential, HSE06's valence-band top lies 0.31 eV below r²SCAN+rVV10's, and its conduction-band bottom 0.32 eV above r²SCAN+rVV10's, whose gap is 2.82 eV with the supercell's settings. Unless it is said below, a deep level stays put while those edges move, so its depth changes by that edge's shift.", "The formation energies and levels are from single points in our DFT code with r²SCAN+rVV10, at the same k-point, on the structures that VASP relaxed: the perfect cell's and the defect's at charges of +1, 0 and −1, and also as the trapped hole distorts it. The elements' energies are our DFT code's too, as the chemical potentials are. The structures, the spins, the orbitals that decide which states count and the relaxation that follows a capture are VASP's. So are r²SCAN's own gap and band edges above.", "The level (+1/0) isn't settled, since if the localised hole comes out too deep, it comes out too near the valence band. At the level (0/−1) the hole is localised on a pair of S that were 5.12 Å apart. Its energy is taken from the orbital that it empties, in the distorted cell with that orbital filled, since r²SCAN would spread it out, and moves with the valence-band top from r²SCAN to HSE06. In our tests holes that spread this far over their neighbours came out 0.2 to 0.3 eV too deep in a cell of the usual size.", "At a charge of −1, it has 1 As at 2.21 Å, where F had 1 As at 1.80 Å, and lies 0.5 Å off the site. At a charge of +1, it has 1 S at 2.08 Å and 1 As at 2.30 Å, where F had 1 As at 1.80 Å, and lies 1.2 Å off the site, and one As atom has moved 1.6 Å away from the defect's site. At a charge of 0 the defect has the localised hole. It is shared by two S, which close from 5.12 to 4.83 Å and hold 33% and 24% of its orbital. Another bond of 2.77 Å, between one As and one S, shortens by 0.23 Å.", "These energies put the crystal 54 meV per atom above its competing phases of other formulas, so it is taken as level with them, which narrows the chemical potentials' range or fixes them.", "The following capture's numbers are only for information, and aren't settled, since the carrier is loosely trapped, and in GaN such a one's emission came out 0.8 eV too low. At a charge of 0 the defect can capture an electron from the conduction-band bottom, which frees 2.06 eV. The atoms then move, by 4.9 amu^½ Å in mass-weighted distance, and give 0.63 eV to phonons, so the emission peaks at 1.42 eV. Of that relaxation, 0.17 eV is the correction for the cell's size, mostly for the ions' polarisation beyond it. The motion and its forces are only those within the cell. By the forces that set off that motion, the phonons' mean energy is 31 meV, and so the Huang–Rhys factor is 20. That makes the band 0.33 eV wide at half its height in the cold, and 0.45 eV at 300 K. The two states' parabolas cross 0.80 eV up, which is the classical barrier to capture without light. Any error in HSE06's gap passes into these energies.", "F₂ is taken as no richer than at 1000 K and 1 bar, and all else is at 0 K. With the Fermi level less than 1.21 eV below the conduction-band bottom its energy is below zero, so it would form until it had pushed the Fermi level back. No growth is in equilibrium with so unstable a crystal. Its own atoms' chemical potentials are on average 0.05 eV higher than those that are used, and one element's may be many times that, which would shift the formation energies, but not the levels. The supercell's shape and volume were held, and the strain around this S reaches its images, so the formation energies may be too high or too low.", "Only the nearest neighbours are listed, so longer bonds may be left out. HSE06 often makes so wide a gap too narrow, by a few tenths of an eV or, in the widest, by over 2 eV, so levels may lie further from one edge or both than is given, and one just inside the true gap may be missed. The edges' error also passes into the formation energies of charged states, and of those with a shallow or localised carrier.", "With two or more holes, this defect may have a lower structure than the search found, since the atoms around it can then bond or move in more ways than were tried. So the values that this is likeliest to change aren't given, and the others are for the structures that were found.", "The remaining notes are on the crystal's structure and ground state.", "The crystal's relaxation began in space group P-1 with 6 atoms in the primitive cell, and ended within 0.03 Å of the higher symmetry of space group P2_1/m.", "Started from a learned potential's guess instead, DFT relaxes the crystal into another form, with space group C2/m and 20.57 Å³ per atom, which is 5 meV per atom lower."]}, "run_times": {"this_property": ["Our DFT code, r²SCAN single point, 2 runs (6 atoms): 9 s (80 k-points) and 17 s (324 k-points) on 4 vCPUs (AMD EPYC).", "Our DFT code, r²SCAN single point with band energies, 3 runs (6 atoms, 80 k-points): from 10 s (bands at 75 k-points) to 12 s (bands at 60 k-points) on 4 vCPUs (AMD EPYC), summing to 33 s.", "Our DFT code, HSE06 single point with band energies (6 atoms, 80 k-points, bands at 6 k-points): 47 s on 16 vCPUs (AMD EPYC).", "Our DFT code, r²SCAN single point with band energies (6 atoms, 144 k-points, bands at 4 k-points): 13 s on 4 vCPUs (Intel Xeon).", "Our DFT code, r²SCAN DFPT Γ-point phonons, permittivity and Born charges with their ground state (6 atoms, 120 k-points, further k-points of its own for the field's response): 19 s on 16 vCPUs (AMD EPYC).", "pydefect, finite-size charge corrections, 13 runs: 1 to 3 s each on 4 vCPUs (AMD EPYC), summing to 23 s.", "Our DFT code, r²SCAN+rVV10 single point, 5 runs (48 atoms, 1 k-point): from 17 s (charged cell) to 37 s (spin-polarised) on 4 vCPUs (Intel Xeon), summing to 1.9 min.", "Our DFT code, r²SCAN+rVV10 single point with band energies, 2 runs (6 atoms, 144 k-points): 10 s (bands at 4 k-points) and 11 s (bands at 18 k-points) on 4 vCPUs (Intel Xeon).", "Its runs, timed or not, include those on the perfect crystal, and any on an element, but not those behind its hull of competing phases."]}}